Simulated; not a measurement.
{"formula": "Ti3O5(OH)2", "space_group": "C2/m", "property": "an insulator's band gap by Slater's half-occupation idea, a semilocal stand-in for GW", "method": {"name": "the DFT-1/2 method, starting from the crystal as relaxed in r²SCAN+rVV10", "program": "VASP 6.6.1; Quantum ESPRESSO 7.5 for the free atoms' tabulated potentials", "run_in": "PBEsol-1/2", "in_general": "Ferreira, Marques and Teles's method (2008) adds to PBEsol the change in an atom's potential on losing half an electron, cut off to give the widest gap. It is self-consistent, without spin–orbit coupling. Against Tran and Blaha's measured gaps (2017), ours average 0.3 eV too wide for 32 semiconductors (at worst 1.0), and too narrow for five wide-gap oxides (0.5), seven wide-gap halides (1.0), and copper(I) oxide and halides (0.9). Quantum ESPRESSO's atomic code gives that change in the potential, and VASP the levels. Our own scripts trim the change, add it to the PAW data, choose the shells and radii, and find the band edges.", "caveats": ["Its base functional and its rule for d shells were kept here partly because the alternatives overshot measured gaps further, and this crystal may have been among those compared."]}, "structure": {"cell": {"a": 15.793, "b": 3.724, "c": 9.412, "beta": 98.29}, "sites": [["Ti", "4i", 0.1229, 0, 0.349], ["Ti", "4i", 0.1736, 0, 0.0172], ["Ti", "4i", 0.2286, 0, 0.7162], ["O", "4i", 0.0131, 0, 0.3581], ["O", "4i", 0.0779, 0, 0.1165], ["O", "4i", 0.133, 0, 0.8322], ["O", "4i", 0.1695, 0, 0.545], ["O", "4i", 0.2393, 0, 0.244], ["O", "4i", 0.2936, 0, 0.9545], ["O", "4i", 0.3467, 0, 0.6699], ["H", "4i", 0.0163, 0, 0.104], ["H", "4i", 0.044, 0, 0.6983]], "relaxed_in": "r²SCAN+rVV10", "starting_structure": "a calculated one from the Materials Project"}, "values": {"band_gap_in_PBEsol-1/2_in_eV": 4.18, "excess_of_the_least_direct_gap_over_the_band_gap_in_PBEsol-1/2_in_eV": 0.02}, "notes_on_the_results": {"notes": ["Band gap in PBEsol-1/2, by VASP, on the structure that r²SCAN+rVV10 gave: 4.18 eV, indirect, from a point near k = (0, 0.17, 0) to the zone-boundary point k = (1, 0, 0). The least direct gap is 4.20 eV, at Γ. Here k is in the reciprocal axes of the conventional cell.", "In plain PBEsol, the valence top's projection on the atoms' orbitals is 94% O p. Half an electron was taken from O 2p.", "The radius was scanned on a coarser k-mesh, where plain PBEsol gives a gap of 3.14 eV. With O 2p's potential cut off at 1.24, 1.45 and 1.70 Å, the gap is 4.04, 4.19 and 3.98 eV, so 1.43 Å was taken, at the peak of a curve through those.", "With the correction, the projection is 90% O p at the valence top, and 91% Ti d at the conduction bottom.", "Band gap in r²SCAN+rVV10 itself, by our DFT code in the ground state: 3.54 eV, indirect, from a point near k = (0.22, 0.13, 0.2) to the zone-boundary point k = (1, 0, 0)."]}, "run_times": {"this_calculation": ["VASP, PBEsol-1/2 ground state and band-edge search, with the coarser runs that choose the correction (24 atoms, 36 k-points): 11 min on 16 vCPUs (Intel Xeon)."]}}